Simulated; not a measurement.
{"formula": "Sr2SmSbO6", "space_group": "P2_1/c", "property": "point defect", "of": {"defect": "Pm on Sm's site"}, "method": {"name": "r²SCAN supercell at one k-point, searched from several starting structures in PBEsol, corrected for its size, and set against HSE06's band edges, with the 4f electrons of Pm held in the core, as many as Pm³⁺ has", "program": "VASP 6.6.1, with our DFT code for the band edges and the permittivity, and pydefect 0.10.1 for the correction", "known_error": "This sort of defect wasn't checked systematically, but donors' levels deeper than 0.1 eV were 0.4 eV from measured ones on average, and anion vacancies' 0.6 eV; any level at which the 4f shell of Pm gains or loses an electron is missing, and so is any charge that needs one; formation energies were 0.5 eV off for Schottky and Frenkel pairs, nearly all in halides, and a like calculation of neutral oxygen vacancies was 0.8 eV off."}, "notes": ["Charges from +4 to −2 were calculated, in a supercell of 80 atoms whose images lie 11.7 Å apart. There, at one mean-value k-point, away from Γ, VASP relaxed 22 defect structures with PBEsol, and then, with r²SCAN, the best at each charge that the defect held. A relaxation stops, often at its first step in the second functional, once it is predicted to gain under 4 meV more in the first or 8 meV in the second, and that gain is counted. One that runs out of steps may have up to 50 meV left. The size correction (after Kumagai and Oba) uses a static permittivity of 15.8 to 18.6 by axis.", "The 4f electrons of Pm are held in the core, so any band edge, level or trapping that they would bring is left out.", "An electron that might trap itself beside it wasn't sought. Only the nearest neighbours are listed, so longer bonds may be left out. HSE06 often makes so wide a gap too narrow, by a few tenths of an eV or, in the widest, by over 2 eV, so levels may lie further from one edge or both than is given, and one just inside the true gap may be missed. The edges' error also passes into the formation energies of charged states, and of those with a shallow or localised carrier.", "The remaining notes are on the crystal's structure and ground state.", "Sm is calculated as trivalent, with its 4f electrons held in the core, so their moment and levels are left out. Its PAW file is pslibrary's, regenerated with an added f projector that was set by agreement with VASP.", "Sm's empty 4f level may really lie below the conduction band, and narrow the gap.", "The gap in r²SCAN is usually too narrow, unless a real 4f level lies inside it.", "The ground state's values with spin–orbit coupling are our DFT code's without it, plus the changes that VASP finds in r²SCAN, since our DFT code can't add it with our PAW files that hold 4f electrons in the core."], "caution": "Some of these results are doubtful; see the notes after them.", "structure": {"cell": {"a": 5.859, "b": 5.948, "c": 10.159, "beta": 124.89}, "sites": [["Sr", "4e", 0.2602, 0.0388, 0.7503], ["Sm", "2a", 0, 0, 0], ["Sb", "2d", 0.5, 0, 0.5], ["O", "4e", 0.1845, 0.0268, 0.2691], ["O", "4e", 0.2714, 0.6933, 0.0429], ["O", "4e", 0.3582, 0.2276, 0.0473]], "relaxed_in": "r²SCAN", "starting_structure": "a calculated one from the Materials Project"}, "values": {"host_band_gap_eV": 5.63, "stable_charges": [0], "further_charges_may_be_stable": true, "transition_levels": [], "formation_energy_with_fermi_level_at_valence_band_top_eV": {"0": -0.1}, "formation_energy_with_fermi_level_in_mid_gap_eV": -0.1, "growth_for_these_energies": {"favours_the_defect": "most", "chemical_potentials_from_elements_at_0_K_eV": {"Pm": -5.13, "Sm": -5.33}, "in_equilibrium_with": ["solid Sr₂PmSbO₆ (structure by analogy)"]}}, "ground_state": {"method": "r²SCAN", "program": "our DFT code", "energy_above_hull_meV_per_atom": 0, "magnetic_order_without_4f_moments": "none"}, "notes_on_the_results": {"notes": ["Aligned by the mean electrostatic potential, HSE06's valence-band top lies 0.80 eV below r²SCAN's, and its conduction-band bottom 0.21 eV above r²SCAN's, whose gap is 4.61 eV with the supercell's settings. These values leave out spin–orbit coupling, which hardly changes the ground state's gap. The 4f electrons of Sm are held in the core, so any band edge, level or trapping that they would bring is left out. Unless it is said below, a deep level stays put while those edges move, so its depth changes by that edge's shift.", "At a charge of 0, it has 6 O at 2.31 Å, where Sm had 6 O at 2.30 Å. At a charge of −2, it has 6 O at 2.19 to 2.34 Å, where Sm had 6 O at 2.30 Å. At a charge of +1 the defect has the localised hole. It is shared by two O, which close from 2.79 to 2.40 Å and hold 44% of its orbital each.", "At a charge of +2 it or the atoms near it can rearrange, but the best such structure that was found misses being stable by 0.04 eV where it comes nearest: it has 6 O at 2.22 to 2.49 Å, where Sm had 6 O at 2.30 Å, and 2 O atoms have moved 0.6 to 0.8 Å off their sites, and two O have formed a bond of 1.53 Å.", "The following capture's numbers are only for information, and aren't settled, since the energy of one of its two charges isn't. At a charge of −2 the defect can capture a hole from the valence-band top, which frees 4.75 eV. The atoms then move, by 1.9 amu^½ Å in mass-weighted distance, and give 1.13 eV to phonons, so the emission peaks at 3.63 eV. Of that relaxation, 0.26 eV is the correction for the cell's size, mostly for the ions' polarisation beyond it. The motion and its forces are only those within the cell. By the forces that set off that motion, the phonons' mean energy is 68 meV, and so the Huang–Rhys factor is 17. That makes the band 0.65 eV wide at half its height in the cold, and 0.70 eV at 300 K. The two states' parabolas cross 2.9 eV up, which is the classical barrier to capture without light. Any error in HSE06's gap passes into these energies. This capture is at the level (−1/−2), 4.75 eV above the valence-band top and 0.87 eV below the conduction-band bottom. That isn't among the levels above, since the state at a charge of −1 misses being stable by 0.35 eV where it comes nearest. In that state, with one unpaired electron, it has 6 O at 2.26 to 2.32 Å, where Sm had 6 O at 2.30 Å.", "At a charge of −2, but for the move of the conduction-band bottom to HSE06's, electrons are bound hardly more deeply than in the perfect crystal, if at all, and may lie on the host. So that charge isn't counted. A hole traps itself beside it by 0.62 eV, and in the perfect crystal by 0.67 eV, so the defect hardly binds it, and the energy and levels at a charge of +1 aren't counted. Whether a charge more negative than 0 is stable isn't known, since that turns on an energy that this method can't give.", "These numbers aren't settled, and are only for information. With the Fermi level at the valence-band top, the formation energy came out at −0.68 eV at a charge of +2, −0.72 eV at +1, 5.35 eV at −1 and 10.10 eV at −2. A localised carrier's energy is from an orbital of the distorted cell without it, and moves with its band edge from r²SCAN to HSE06. Counted from the valence-band top, the runs put the level (+1/0) at 0.62 eV and the level (0/−2) at 5.10 eV.", "O₂ is taken as no richer than at 1000 K and 1 bar, and all else is at 0 K. When neutral it costs about nothing, so it mixes freely with the host.", "The remaining notes are on the crystal's structure and ground state.", "Learned potentials relaxed some other structures of this formula and put them higher, and DFT didn't calculate them, so one may still be lower."]}, "run_times": {"this_property": ["Our DFT code, r²SCAN single point (20 atoms, 36 k-points): 9 s on 4 vCPUs (Intel Xeon).", "Our DFT code, HSE06 single point with band energies (20 atoms, 24 k-points, bands at 3 k-points): 2.2 min on 16 vCPUs (Intel Xeon).", "Our DFT code, r²SCAN single point with band energies (20 atoms, 64 k-points, bands at 4 k-points): 31 s on 4 vCPUs (Intel Xeon).", "Our DFT code, r²SCAN DFPT Γ-point phonons, permittivity and Born charges with their ground state (20 atoms, 36 k-points, 144-point k-mesh for the field's response in a reduced basis): 7.5 min on 16 vCPUs (AMD EPYC).", "pydefect, finite-size charge corrections, 27 runs: 1 to 4 s each on 4 vCPUs (AMD EPYC), summing to 60 s.", "Its runs, timed or not, include those on the perfect crystal, and any on an element, but not those behind its hull of competing phases."]}}